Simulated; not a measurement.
{"formula": "HfCuGeAs", "space_group": "P4/nmm", "property": "Bader charges", "method": {"name": "r²SCAN, with Bader's analysis of the density", "program": "our DFT code", "known_error": "In our tests on over 100 crystals, our DFT code's and VASP's mean charges of an element differed by 0.01 e in the median, and by about 0.3 e at most, in perchlorates, where our DFT code's match a calculation with all the electrons."}, "notes": ["A Bader charge is not an oxidation state: in a salt it's usually smaller, and in an alloy it also counts how the atoms share the space.", "Our own script averages the atoms' charges, and gives any maximum of the density on a bond between two like atoms of a non-metal or metalloid to those atoms.", "Electrons between the atoms, as in an electride, count as an atom's unless the density has a maximum there.", "The values leave out spin–orbit coupling."], "structure": {"origin_choice": 2, "cell": {"a": 3.688, "c": 9.619}, "sites": [["Hf", "2c", 0.25, 0.25, 0.2756], ["Cu", "2a", 0.75, 0.25, 0], ["Ge", "2b", 0.75, 0.25, 0.5], ["As", "2c", 0.25, 0.25, 0.8229]], "relaxed_in": "r²SCAN", "starting_structure": "a calculated one from the Materials Project"}, "values": {"mean_charges_e": {"Hf": 1.67, "Cu": 0.11, "Ge": -0.63, "As": -1.15}, "mean_basin_volumes_Å3": {"Hf": 13.8, "Cu": 12.2, "Ge": 18.8, "As": 20.6}}, "ground_state": {"method": "r²SCAN", "program": "our DFT code", "energy_above_hull_meV_per_atom": 19, "magnetic_order": "none"}, "run_times": {"this_property": ["Our DFT code, r²SCAN single point with Bader charges (8 atoms, 726 k-points): 27 s on 4 vCPUs (AMD EPYC)."]}}